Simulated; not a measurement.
{"formula": "RbSH", "space_group": "P2_1/m", "property": "large polarons", "method": {"name": "r²SCAN+rVV10, by Fröhlich's model and Feynman's solution of it, from the band masses, the Born charges and the vibrations at Γ, with the response to a field in r²SCAN", "program": "dft", "known_error": "In our tests on six simple semiconductors and halides, the electrons' coupling lay within 20% of the value that follows from measurements in five (listed by Devreese, arXiv:cond-mat/0004497) and was half of it in CuCl (whose measured phonon we took from memory), and holes, edges of d or f bands and compounds of Pb, Bi or Po weren't tested."}, "notes": ["Masses are in electron masses, at the polar phonons' energy from each band edge, and α is the Fröhlich coupling. The model leaves out short-range forces, which can trap a carrier whatever its α.", "The remaining notes are on the crystal's structure and ground state.", "A real form can lie above another if it is made at high pressure or temperature. DFT can also misrank two forms, as r²SCAN puts rutile above anatase, and hcp Co above bcc.", "The gap in r²SCAN+rVV10 is typically 20 to 30% too narrow, by our tests."], "caution": "Some of these results are doubtful; see the notes after them.", "structure": {"cell": {"a": 4.498, "b": 5.12, "c": 6.825, "beta": 102.24}, "sites": [["Rb", "2e", 0.2329, 0.25, 0.2619], ["H", "2e", 0.5278, 0.25, 0.8985], ["S", "2e", 0.2644, 0.25, 0.761]], "relaxed_in": "r²SCAN+rVV10", "starting_structure": "a calculated one from the Materials Project"}, "values": {"electron_frohlich_coupling": 3.05, "electron_polaron_binding_meV": 67, "electron_polaron_mass_m_e": 0.75, "hole_frohlich_coupling": 5.66, "hole_polaron_binding_meV": null, "hole_polaron_mass_m_e": null, "mean_longitudinal_polar_phonon_meV": 21}, "ground_state": {"method": "r²SCAN+rVV10", "program": "dft", "energy_above_hull_meV_per_atom": 13, "magnetic_order": "none"}, "notes_on_the_results": {"notes": ["ε∞ is 2.70 and ε₀ is 5.53, and 1/ε∞ − 1/ε₀, as a mean over directions, is 0.189. The longitudinal polar modes that screen most lie at about 21 meV.", "Electrons, at Γ: the conductivity mass is 0.40, and α uses ⟨√m⟩² = 0.40. Summed over the polar modes, α is 3.05, and with a mean phonon of 21 meV the length √(ħ/2mω) is 21.4 Å. The polaron is bound by 66.8 meV, and its mass is 0.75.", "Holes, at Γ: the conductivity mass is 1.2, and α uses ⟨√m⟩² = 1.4, over 2 bands. Summed over the polar modes, α is 5.66, and with a mean phonon of 21 meV the length √(ħ/2mω) is 11.5 Å. The polaron is bound by 131 meV, and its mass is 19. With the band's anisotropy, the coupling is taken to add to the polaron's mass as α = 7.12 would in a round band. The bands' mixing, which is left out, would make the polaron heavier. By direction and band, the masses run from about 0.50 to 3.6 or more, so one mass stands for them only roughly. The polaron's binding and mass count as no value, since so strongly coupled a carrier may well trap itself and hop, which a large polaron's model doesn't describe.", "The remaining notes are on the crystal's structure and ground state.", "The crystal lies 13 meV per atom above another structure of this formula, one built by analogy with a form of CsHS, in space group I4/m."]}, "run_times": {"this_property": ["r²SCAN+rVV10 finite-difference Γ-point phonons with their ground state (6 atoms, 60 k-points): 18 s on 16 vCPUs (AMD EPYC).", "r²SCAN DFPT permittivity and Born charges with their ground state (6 atoms, 60 k-points, further k-points of its own for the field's response): 10 s on 16 vCPUs (AMD EPYC).", "r²SCAN+rVV10 single point with band energies (6 atoms, 60 k-points, bands at 105 k-points): 9 s on 4 vCPUs (AMD EPYC).", "Together these used 8.1 vCPU-minutes."]}}